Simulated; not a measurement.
{"material": "amorphous Y₂Si₂O₇", "nominal_atomic_percent": {"O": 63.64, "Si": 18.18, "Y": 18.18}, "how_its_cells_were_made": "The learned potential PET-MAD-S 1.6 cooled 6 melts of about 99 atoms (starting temperature 3600 to 4300 K) at 80 to 95 K/ps, with its pressure corrected to DFT's, to 45% of their starting temperature, and then to 300 K in a few ps. VASP, in r²SCAN+rVV10 without spin, then relaxed each glass's atoms and volume at 0 K. Springs kept the hot anions from pairing. So fast a quench leaves more disorder than a real glass has, and the composition may really crystallise or unmix.", "cell": "Number 2 of 6. One cell's values scatter about the glass's.", "atoms_in_the_cell": {"O": 63, "Si": 18, "Y": 18}, "structure": {"method": "A learned potential's quench, last relaxed in r²SCAN+rVV10 by our DFT code.", "cubic_cell_side_angstrom": 10.904, "positions_angstrom": {"O": [[3.58, 0.32, 4.04], [9.96, 3.95, 10.6], [8.27, 9.59, 5.33], [6.88, 6.4, 0.21], [4.26, 5.91, 6.74], [1.88, 5.63, 1.8], [4.33, 2.75, 5.13], [5.63, 2.92, 7.99], [3.23, 9.62, 7.01], [1.14, 9.74, 5.4], [0.27, 1.94, 1.18], [6.71, 10.46, 3.07], [6.59, 8.06, 3.89], [3.9, 4.81, 3.5], [6.14, 1.29, 1.1], [5.13, 3.6, 0.39], [10.68, 7.18, 1.82], [1.02, 6.7, 4.07], [9.1, 10.31, 8.61], [8.86, 1.94, 4.29], [7.76, 8.01, 9.26], [8.26, 7.89, 1.86], [5.34, 9.05, 8.63], [7.03, 7.24, 6.67], [6.49, 0.51, 7.34], [7.94, 2.53, 6.73], [0.34, 4.52, 8.31], [5.37, 7.27, 1.98], [5.82, 3.16, 2.89], [2.24, 1.01, 6.67], [1.16, 7.48, 10.24], [7.01, 9.85, 0.46], [10.28, 9.35, 0.43], [8.65, 0.65, 1.65], [10.59, 1.72, 8.7], [2.24, 3.55, 0.01], [7.41, 5.64, 2.8], [9.63, 7.72, 7.09], [8.5, 5.17, 6.59], [3.76, 6.72, 10.44], [4.17, 9.64, 1.15], [7.47, 5.24, 8.9], [2.27, 6.55, 8.19], [0.68, 10.18, 7.97], [10.21, 4.45, 3.02], [7.84, 2.12, 9.22], [9.45, 6.42, 10.22], [1.54, 0.05, 2.53], [10.21, 3.26, 6.06], [10.05, 9.44, 3.07], [5.6, 9.9, 5.3], [2.95, 9.04, 9.48], [9.0, 6.73, 4.77], [1.94, 4.76, 6.0], [2.7, 2.37, 2.28], [6.28, 4.48, 5.01], [3.01, 3.95, 8.19], [2.28, 8.23, 2.32], [1.23, 2.01, 4.27], [7.78, 3.34, 1.1], [2.49, 1.03, 10.85], [4.1, 0.54, 8.64], [9.93, 0.66, 6.41]], "Si": [[3.97, 9.86, 8.46], [1.78, 10.36, 6.7], [6.25, 2.89, 1.36], [7.13, 0.07, 1.56], [10.26, 0.31, 7.98], [6.93, 7.15, 2.57], [9.75, 8.56, 1.74], [2.61, 7.41, 9.53], [7.83, 6.49, 9.83], [1.84, 2.2, 0.85], [2.36, 1.17, 3.41], [1.28, 6.99, 2.5], [6.94, 9.56, 4.44], [9.23, 2.0, 5.83], [5.03, 3.83, 4.17], [2.89, 5.31, 7.23], [6.91, 1.93, 7.92], [8.53, 6.77, 6.32]], "Y": [[7.26, 9.32, 7.47], [10.08, 8.38, 9.31], [4.52, 0.85, 6.06], [6.13, 5.1, 7.08], [1.23, 2.93, 7.04], [4.25, 9.16, 3.18], [9.27, 1.93, 10.85], [3.99, 2.52, 9.62], [8.51, 4.48, 4.42], [9.23, 3.94, 8.32], [5.63, 8.38, 10.8], [10.35, 0.8, 3.04], [9.03, 5.2, 1.32], [10.5, 8.33, 4.94], [1.47, 4.38, 3.83], [2.07, 9.84, 0.68], [4.14, 5.39, 1.36], [0.82, 5.12, 10.22]]}}, "density": {"method": "The volume that VASP's r²SCAN+rVV10 gave after the learned potential's quench.", "known_error": "It was 4% from the measured density (root mean square) in 45 oxide glasses and dense films.", "g_per_cm3": 3.99}, "thermal_conductivity": {"method": "Calculated by the harmonic theory of Allen and Feldman, in r²SCAN+rVV10 without spin, by our plane-wave PAW DFT code. That relaxed the cell's atoms again at its volume, to 0.003 eV/Å, and found its force constants by perturbation theory, at 500 eV and Γ. They were interpolated to 4×4×4 wavevectors, with the long-ranged forces of the Born charges. A mode's diffusivity sums its couplings to the others by the heat flux, and we gave that sum's delta function a Gaussian's standard deviation of 1.2 meV, which is four spacings of the lower half of the modes. The modes have Bose–Einstein statistics, and the structure is frozen at every temperature. Anharmonicity, the long free paths of sound waves, any electrons' heat and a film's interfaces are left out.", "known_error": "It usually reads low, and it failed its check on films. For about 55 bulk oxide glasses at room temperature, it gave a median 0.8 of the measured value, and 0.65 to 1.1 for eight in ten. About a quarter of those were measured as diffusivities, which we multiplied by our own heat capacities. For 19 oxide and nitride films the median was 0.8 too, but that range was 0.5 to 1.6, and it predicted the changes between one laboratory's films no better than assuming none. In–Zn and In–Ga–Zn oxides read 0.45 to 0.75, and no oxide of Hf or Zr could be checked. Other temperatures are nearly unchecked, and the cold values can be much lower still, as Si₃N₄'s was at 100 K.", "at_300_k_w_per_m_k": 0.745, "along_x_y_and_z_at_300_k_w_per_m_k": [0.735, 0.764, 0.737], "by_temperature_w_per_m_k": {"100 K": 0.417, "150 K": 0.551, "200 K": 0.639, "250 K": 0.7, "300 K": 0.745, "400 K": 0.806, "500 K": 0.844, "600 K": 0.868}}, "dielectric_response": {"method": "Perturbation theory in r²SCAN+rVV10 by our DFT code, on a shifted 2×2×2 mesh, with the ions' part from the harmonic modes at Γ. One soft mode can dominate that part in a cell.", "known_error": "These weren't themselves checked against measurements. In 356 oxide cells both constants were a median 2% above those of a method in VASP, whose static constant erred by about 25% against measured oxides. That one was 1.6 to 1.8 times too high for five of nine films with much La or Zr, and only 0.4 to 0.6 of the four highest measured constants, those of Nb₂O₅, SrTa₂O₆, LaLuO₃ and a bismuth borate.", "electronic_dielectric_constant": 3.13, "static_dielectric_constant": 13.0, "mean_born_charges_e": {"O": -1.97, "Si": 3.2, "Y": 3.7}}, "run_times": ["r²SCAN+rVV10 relaxation, perturbation theory with a field and Allen–Feldman sums in our DFT code (99 atoms): 447 s on 16 vCPUs (AMD EPYC)."]}